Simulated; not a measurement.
{"formula": "Cu3Fe4V6O24", "space_group": "P1", "property": "surface energy and band edges", "of": {"face": "(0 1 -1)", "terminations": ["O, with half a plane of Cu2O2 at 0.33 Å and VO2 at 1.14 Å beneath it as cut", "O, with half a plane of Cu2O2 at 0.29 Å and VO at 1.10 Å beneath it as cut"]}, "method": {"name": "r²SCAN+U (U = 2.5 eV on Fe and 1 eV on V) on a slab, with HSE06 for the band edges that are marked so", "program": "dft", "known_error": "Magnets with a gap are untested, and on ten faces of other crystals ionisation energies were on average 0.8 eV too low in r²SCAN and 0.4 eV off in HSE06, and up to 1.7 and 1.1 too low. No slab in those tests had a U."}, "notes": ["The slab was started in the crystal's magnetic order, and no other was tried at the face.", "The band edges are the crystal's own, and leave out the face's states in the gap, which either side may hold.", "The moments are sizes, for each element's outermost atoms, however deep those lie. Each is within a sphere whose radius is about 0.4 of its atom's shortest bond, so a change in that bond at the face changes the value by that alone.", "The cut isn't flat, but goes round some atoms.", "The cut breaks 9.1 Fe–O (2.01 to 2.13 Å) and 6.1 Cu–O (1.98 to 2.20 Å) bonds per nm², for the two new faces together.", "The slab's two sides differ, so its energy and stress are their means, and any pair of numbers is in the order of the terminations.", "With a U, the d or f electrons at a face may have several states, and no other was sought.", "The slab is bare and stoichiometric. A learned potential (PET-OMat) chose its cut and starting positions, from which r²SCAN+U relaxed it, with its middle held. A reconstruction may have been missed.", "The remaining notes are on the crystal's structure and ground state.", "r²SCAN+U can choose the wrong magnetic order, or give one to a crystal that really has none."], "caution": "The crystal's structure or ground state is in some doubt; see the notes after the results.", "values": {"mean_surface_energy_J_per_m2": 0.68, "ionisation_energy_eV": [6.91, 6.87], "electron_affinity_eV": [5.73, 5.69], "ionisation_energy_hse06_eV": [7.98, 7.9], "electron_affinity_hse06_eV": [4.71, 4.64], "empty_surface_states_below_conduction_bottom_eV": 0.18, "mean_tensile_surface_stress_averaged_over_directions_N_per_m": 1.9, "outer_atoms_move_out_from_slab_middle_A": [{"O": -0.04}, {"O": -0.01}], "moment_within_spheres_of_topmost_atoms_μB": [{"Cu": 0.6, "Fe": 3.72}, {"Cu": 0.59, "Fe": 3.72}], "their_moment_within_spheres_in_the_crystal_μB": [{"Cu": 0.67, "Fe": 3.87}, {"Cu": 0.67, "Fe": 3.88}]}, "structure": {"cell": {"a": 6.576, "b": 8.023, "c": 9.761, "alpha": 106.26, "beta": 103.54, "gamma": 102.26}, "sites": [["Cu", "1a", 0, 0, 0], ["Cu", "1a", 0.272, 0.7817, 0.2792], ["Cu", "1a", 0.7189, 0.2016, 0.7041], ["Fe", "1a", 0.048, 0.7075, 0.5144], ["Fe", "1a", 0.3857, 0.4454, 0.1114], ["Fe", "1a", 0.6251, 0.5515, 0.8929], ["Fe", "1a", 0.9627, 0.2984, 0.4951], ["V", "1a", 0.114, 0.6066, 0.8424], ["V", "1a", 0.2241, 0.156, 0.7733], ["V", "1a", 0.4193, 0.2362, 0.3856], ["V", "1a", 0.5957, 0.7736, 0.6282], ["V", "1a", 0.7835, 0.8464, 0.2328], ["V", "1a", 0.8958, 0.3962, 0.1679], ["O", "1a", 0.0066, 0.2111, 0.671], ["O", "1a", 0.0801, 0.5614, 0.6517], ["O", "1a", 0.1338, 0.5212, 0.1556], ["O", "1a", 0.1364, 0.8225, 0.9278], ["O", "1a", 0.1861, 0.9394, 0.6891], ["O", "1a", 0.211, 0.1916, 0.9577], ["O", "1a", 0.242, 0.2882, 0.478], ["O", "1a", 0.3189, 0.0168, 0.2723], ["O", "1a", 0.3354, 0.537, 0.9272], ["O", "1a", 0.3476, 0.742, 0.4977], ["O", "1a", 0.4475, 0.3633, 0.2733], ["O", "1a", 0.4787, 0.2689, 0.7698], ["O", "1a", 0.5281, 0.7287, 0.2298], ["O", "1a", 0.568, 0.6356, 0.7322], ["O", "1a", 0.6685, 0.2757, 0.5219], ["O", "1a", 0.6743, 0.4592, 0.0767], ["O", "1a", 0.7062, 0.9897, 0.7546], ["O", "1a", 0.7697, 0.7263, 0.5302], ["O", "1a", 0.7961, 0.8114, 0.0486], ["O", "1a", 0.8229, 0.0627, 0.3232], ["O", "1a", 0.8771, 0.1816, 0.0857], ["O", "1a", 0.8824, 0.4814, 0.8576], ["O", "1a", 0.9266, 0.4431, 0.3578], ["O", "1a", 0.9977, 0.7821, 0.3294]], "relaxed_in": "r²SCAN+U (U = 2.5 eV on Fe and 1 eV on V)", "starting_structure": "a measured one from the Crystallography Open Database", "slab": {"atoms": 111, "thickness_A": 20.9, "surface_cell": {"a": 6.58, "b": 10.32, "gamma": 104.5}}}, "ground_state": {"method": "r²SCAN+U", "program": "dft", "energy_above_hull_meV_per_atom": 0, "magnetic_order": "ferrimagnetic", "kind_of_order_is_decided_in_this_method": false}, "notes_on_the_results": {"notes": ["The remaining notes are on the crystal's structure and ground state.", "The crystal's relaxation began in space group P-1 with 37 atoms in the primitive cell, and didn't keep that symmetry.", "The magnetic order is undecided, since the lowest states are too close to rank with confidence.", "The gap depends on the order: in r²SCAN+U and on the same k-points, another state, with opposed spins and no net moment, has a gap that is 0.15 eV narrower.", "The crystal has moments on Cu, which has no U, and in our tests on such compounds the gap in r²SCAN+U was typically a third of HSE06's."]}, "run_times": {"this_property": ["The learned potential PET-OMat, first guess at the structure, which DFT may not use (37 atoms): 19 s on 4 vCPUs (Intel Xeon).", "The learned potential PET-OMat, screening and relaxations of candidate slabs, 8 runs: from 9 s (at most 96 atoms) to 13 min (at most 200 atoms, 9 faces) on 16 vCPUs (AMD EPYC), summing to 37 min.", "r²SCAN+U single point, 22 runs (spin-polarised): from 46 s (37 atoms, 32 k-points) to 16 min (185 atoms, 8 k-points, cell with vacuum) on 16 vCPUs (AMD EPYC), summing to 2.0 h.", "r²SCAN+U single point, 4 runs (spin-polarised, cell with vacuum): from 9.0 min (111 atoms, 63 k-points) to 56 min (222 atoms, 27 k-points) on 32 vCPUs, summing to 1.7 h.", "r²SCAN+U relaxation in a fixed cell, 4 runs (spin-polarised, cell with vacuum): from 2.4 min (74 atoms, 6 k-points, 5 steps) to 4.5 min (74 atoms, 24 k-points, 3 steps) on 16 vCPUs (AMD EPYC), summing to 14 min.", "r²SCAN+U relaxation in a fixed cell (111 atoms, 24 k-points, spin-polarised, cell with vacuum, 10 steps): 15 min on 32 vCPUs (AMD EPYC).", "r²SCAN+U single point with band energies, 2 runs (spin-polarised): 33 s (37 atoms, 20 k-points, bands at 1 k-point) and 7.3 min (111 atoms, 15 k-points, bands at 17 k-points, cell with vacuum) on 16 vCPUs (AMD EPYC).", "r²SCAN+U single point with band energies (111 atoms, 54 k-points, bands at 17 k-points, spin-polarised, cell with vacuum): 14 min on 32 vCPUs (AMD EPYC).", "HSE06 single point with band energies (37 atoms, 20 k-points, bands at 2 k-points, spin-polarised): 1.8 min on 32 vCPUs (AMD EPYC).", "HSE06 single point (74 atoms, 6 k-points, spin-polarised, cell with vacuum): 8.0 min on 16 vCPUs (AMD EPYC).", "HSE06 single point (74 atoms, 8 k-points, spin-polarised, cell with vacuum): 9.1 min on 32 vCPUs (AMD EPYC).", "Together these used 126 vCPU-hours.", "These runs were for 7 cuts of its faces together."]}}